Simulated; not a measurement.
{"formula": "SnMoO2", "space_group": "C2/m", "property": "surface energy and work function", "of": {"face": "(1 1 -1)", "termination": "O, with SnMo at 0.62 Å beneath it as cut"}, "method": {"name": "r²SCAN+rVV10 on a slab", "program": "dft", "known_error": "In our r²SCAN tests on four faces of Fe and Ni, work functions were 0.25 to 1.0 eV too low, and Fe's mean surface energy matched measurement; other magnets' are untested."}, "notes": ["The surface stress is rough: in our test on one face of a metal, it went from 0.8 to 1.9 N/m with the mesh and the thickness.", "The moments are sizes, for each element's outermost atoms, however deep those lie. Each is within a sphere whose radius is about 0.4 of its atom's shortest bond, so a change in that bond at the face changes the value by that alone.", "The cut breaks 9.2 Mo–O (2.13 Å) and 4.6 Sn–Sn (3.05 Å) bonds per nm², for the two new faces together.", "In r²SCAN+U+rVV10 (U = 2.7 eV on Mo) the crystal is a metal. Here it's relaxed and cut without the U, which our slabs keep only for closed shells, or for magnets with a clear gap. The slab's d or f electrons may still have settled in other orbitals than the crystal's, which isn't checked directly.", "The slab's atoms weren't shaken in DFT, so any distortion that orders the orbitals at the face may have been missed. In our tests with a U on six faces whose ions have a choice of orbitals, shaking lowered two surface energies, by 12 and 23%.", "The slab is bare and stoichiometric. A learned potential (PET-OMat) chose its cut and starting positions, from which r²SCAN+rVV10 relaxed it. A reconstruction may have been missed, and no other thickness was tried.", "The values leave out spin–orbit coupling.", "The remaining notes are on the crystal's structure and ground state.", "A non-collinear magnetic order, of which none was calculated, may be lower.", "Without a U, r²SCAN+rVV10 can turn an insulating oxide or halide with moments into a metal.", "r²SCAN+rVV10 can give a metal moments that are too large, or that the real one lacks, and can choose the wrong order."], "caution": "Some of these results are doubtful; see the notes after them.", "structure": {"cell": {"a": 5.156, "b": 3.276, "c": 6.995, "beta": 102.17}, "sites": [["Sn", "2a", 0, 0, 0], ["Mo", "2d", 0, 0.5, 0.5], ["O", "4i", 0.1025, 0, 0.3363]], "relaxed_in": "r²SCAN+rVV10", "starting_structure": "a calculated one from the Alexandria database", "slab": {"atoms": 40, "thickness_A": 13.3, "surface_cell": {"a": 6.11, "b": 7.12, "gamma": 89.6}}}, "values": {"surface_energy_J_per_m2": 0.47, "work_function_eV": 3.61, "tensile_surface_stress_averaged_over_directions_N_per_m": 0.1, "outer_atoms_move_out_from_slab_middle_A": {"O": -0.47}, "moment_within_spheres_of_topmost_atoms_μB": {"Mo": 0.3}, "their_moment_within_spheres_in_the_crystal_μB": {"Mo": 1.51}}, "ground_state": {"method": "r²SCAN+rVV10", "program": "dft", "energy_above_hull_meV_per_atom": 242, "magnetic_order": "antiferromagnetic"}, "notes_on_the_results": {"notes": ["The slab was started in the crystal's magnetic order, and no other was tried, but the spins of some Mo atoms near a face turned over.", "The remaining notes are on the crystal's structure and ground state.", "The crystal's relaxation began in space group P3m1 with 4 atoms in the primitive cell, and didn't keep that symmetry."]}, "run_times": {"this_property": ["The learned potential PET-OMat, first guess at the structure, which DFT may not use (8 atoms): 8 s on 4 vCPUs (Intel Xeon).", "The learned potential PET-OMat, screening and relaxations of candidate slabs, 3 runs (at most 96 atoms): from 64 s (1 face) to 4.4 min (14 faces) on 16 vCPUs (AMD EPYC), summing to 7.1 min.", "r²SCAN+rVV10 relaxation in a fixed cell (16 atoms, 77 k-points, spin-polarised, cell with vacuum, 19 steps): 8 s on one H100 GPU.", "r²SCAN+rVV10 relaxation in a fixed cell, 4 runs (spin-polarised, cell with vacuum): from 2.2 min (32 atoms, 44 k-points, 11 steps) to 15 min (64 atoms, 18 k-points, 29 steps) on 16 vCPUs, summing to 33 min.", "r²SCAN+rVV10 single point (16 atoms, 187 k-points, spin-polarised, cell with vacuum): 8.7 min on 4 vCPUs (AMD EPYC 7R43).", "r²SCAN+rVV10 single point (8 atoms, 1,870 k-points, spin-polarised): 4 s on one H100 GPU.", "r²SCAN+rVV10 single point, 8 runs (spin-polarised): from 36 s (8 atoms, 1,728 k-points) to 4.3 min (40 atoms, 72 k-points, cell with vacuum) on 16 vCPUs, summing to 15 min.", "Together these used 15 vCPU-hours and 12 s of an H100.", "These runs were for 5 cuts of its faces together."]}}